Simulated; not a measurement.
{"formula": "HfZrCuZn", "space_group": "F-43m", "property": "optical response and colour of a metal", "method": {"name": "r²SCAN", "program": "dft", "known_error": "In our tests on 21 metals, its reflectance near 633 nm missed the measured one by 4 percentage points in the median, but by 19 to 28 in copper, TiN and AuAl₂, and in an earlier test by 38 in VN."}, "notes": ["The spectrum is that of independent particles, without local fields or spin–orbit coupling. The free electrons' damping isn't calculated, but taken as 0.1 eV. The transitions between bands are smeared by 0.1 eV, and their lifetimes, which would smooth peaks and dips, are left out.", "A reflectance is a flat surface's at normal incidence, and the colour is that of its mirror reflection in daylight. They and ε are means over polarisations. The film is free-standing and has that mean ε, and the sunlight is AM1.5G. The sphere is far smaller than the wavelength, and a value for a range is a mean over photon energy. The dip is the lowest clear local minimum from 390 to 750 nm, and its place is only rough.", "The lowest plasmon is taken as the first energy at which ε₁ rises through zero with an ε₂ under 2, or under 5 if that zero is sharp. The strongest peak of energy loss can lie far higher. Over 8 eV ε₁ often grazes zero, so the plasmon can be many eV wide, and another zero could have counted. Its energy hasn't been tested against measurement."], "caution": "Some of these results are doubtful; see the notes after them.", "structure": {"cell": {"a": 6.555}, "sites": [["Hf", "4a", 0, 0, 0], ["Zr", "4b", 0.5, 0.5, 0.5], ["Cu", "4c", 0.25, 0.25, 0.25], ["Zn", "4d", 0.75, 0.75, 0.75]], "relaxed_in": "r²SCAN", "starting_structure": "a calculated one from the Alexandria database"}, "values": {"unscreened_plasma_energy_of_free_electrons_eV": 3.32, "lowest_plasmon_eV": 14.95, "interband_onset_eV": null, "reflectance_percent": {"450 nm": 43, "550 nm": 52, "633 nm": 52, "650 nm": 52}, "permittivity_at_633_nm": {"ε1": 1.7, "ε2": 20}, "dip_in_reflectance": {"wavelength_nm": 420, "reflectance_percent": 42}, "interband_ε2": {"0.5 eV": 22, "0.75 eV": 26, "1 eV": 29, "1.25 eV": 26, "1.5 eV": 25, "2 eV": 19, "3 eV": 13, "5 eV": 9.1}, "colour_CIELAB": {"L*": 77, "a*": -2, "b*": 8, "C*": 8}, "sunlight_absorbed_by_an_opaque_piece_percent": 47, "daylight_through_a_10_nm_film_percent": 26, "width_of_hyperbolic_range_eV": null, "absorption_of_a_small_sphere_in_water_um2_per_um3": {"400 to 700 nm": 16, "700 to 1350 nm": 5.1}, "mean_interband_ε2_from_800_to_2500_nm": 26}, "ground_state": {"method": "r²SCAN", "program": "dft", "energy_above_hull_meV_per_atom": 89, "magnetic_order": "antiferromagnetic", "kind_of_order_is_decided_in_this_method": false}, "notes_on_the_results": {"notes": ["The free electrons' plasma energy is 3.32 eV (3.4 at 11° from b, 3.4 at 11° from a and 3.2 along c). The mean ε₁ first rises through zero at 0.66 eV, but with an ε₂ of 27 that is too damped to count as a plasmon. The lowest zero that is sharp, or has little loss, is the plasmon at 14.95 eV.", "Up to 8 eV, the mean ε₂ of the transitions between bands has local peaks of 29 at 1.0 eV, 16 at 3.3 eV and 11 at 4.6 eV. It is already over 1 at 0.3 eV, the lowest energy that is looked at, so no onset is given. A clear window, in which it stays under 1 just above the plasmon, is looked for only where the plasmon lies under 5 eV.", "Between 0.5 and 5 eV, a small sphere of it in water absorbs with its most prominent peak at 3.99 eV, where its cross-section for each volume is 41 μm² per μm³ and ε is 0.56 + 8.3i. By 5 eV that cross-section has risen further, to 55. The sphere's plasmon needs ε₁ near −3.5 and a small ε₂.", "From 3.29 eV to 3.38 eV, ε₁ is negative for one polarisation and positive for another, and that is the widest of several such stretches. But to count as hyperbolic it has to be larger in size than ε₂ in both, and no such range is 0.05 eV wide. Within that stretch it comes nearest at 3.34 eV, where ε is −1.3 + 15i along a and 1.5 + 16i along c.", "r²SCAN puts the filled d bands of Cu too high, so any transitions from them begin too low, in a true metal by some tenths of an eV. These are the figures of the magnetic order that is given, and can change much with that order. The plasma energy and colour can be far off if the moments are false. Its magnetic order, with its orbitals, has less symmetry than the structure, and so adds to any difference between polarisations. Domains, or warmth, would average that part out.", "The order of its spins splits polarisations that the structure makes alike, so its contrast between polarisations and any hyperbolic range may owe something to that order, and aren't given as values.", "The remaining notes are on the crystal's structure and ground state.", "The magnetic order is undecided, since the lowest states are too close to rank with confidence. DFT often gives a metal weak moments that the real one lacks, so this one's may not be real.", "In its magnetic order, a distortion strains the crystal by up to 0.7%, which is averaged out in the structure that is given."]}, "run_times": {"this_property": ["r²SCAN single point with independent-particle optics (8 atoms, 1,372 k-points, 132 bands, k·p interpolation between the k-points, spin-polarised): 1.9 min on 16 vCPUs (Intel Xeon)."]}}